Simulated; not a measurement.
{"formula": "CrTiS4", "space_group": "P2/m", "property": "band gap", "method": {"name": "HSE06, without phonons or spin–orbit coupling", "program": "dft", "known_error": "In our tests HSE06 left no gap in two magnets that are measured to have one of about 1 eV or more."}, "notes": ["The calculation keeps the crystal's symmetry, so it could miss a gap that needs orbitals or charges to order, or atoms to pair.", "The remaining notes are on the crystal's structure and ground state.", "Without a U, r²SCAN+rVV10 can turn an insulating sulfide or selenide with moments into a metal, as r²SCAN did GaV₄S₈ in our tests, though most such metals had no gap in HSE06 either.", "r²SCAN+rVV10 can give a metal moments that are too large, or that the real one lacks, and can choose the wrong order."], "structure": {"cell": {"a": 5.684, "b": 3.372, "c": 6.213, "beta": 107.73}, "sites": [["Cr", "1a", 0, 0, 0], ["Ti", "1e", 0.5, 0.5, 0], ["S", "2m", 0.2511, 0, 0.7582], ["S", "2n", 0.237, 0.5, 0.2362]], "relaxed_in": "r²SCAN+rVV10", "starting_structure": "a calculated one from the Alexandria database"}, "values": {"band_gap_eV": 0.0}, "ground_state": {"method": "r²SCAN+rVV10", "program": "dft", "energy_above_hull_meV_per_atom": 90, "band_gap_eV": 0.0, "magnetic_order": "ferromagnetic"}, "notes_on_the_results": {"notes": ["Neither spin has a gap at the Fermi level in HSE06."]}, "run_times": {"this_property": ["HSE06 single point with band energies, 2 runs (6 atoms, 128 k-points, bands at 4 k-points, spin-polarised): 17 to 35 s each on 16 vCPUs.", "PBEsol+U single point, 6 runs (6 atoms, 30 k-points, spin-polarised): 5 to 10 s each on 4 vCPUs (Intel Xeon), summing to 42 s.", "PBEsol+U search for the lowest filling of the orbitals (6 atoms, 30 k-points, spin-polarised, light settings): 5 s on 4 vCPUs (Intel Xeon).", "Together these used 17 vCPU-minutes."]}}